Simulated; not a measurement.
{"formula": "GaN", "space_group": "P6_3mc", "property": "point defect", "of": {"defect": "P on N's site"}, "method": {"name": "r²SCAN supercell at one k-point, searched from several starting structures in PBEsol, corrected for its size, and set against HSE06's band edges", "program": "VASP 6.6.1, with our DFT code for the band edges and the permittivity, and pydefect 0.10.1 for the correction", "known_error": "This sort of defect wasn't checked systematically, but donors' levels deeper than 0.1 eV were 0.4 eV from measured ones on average, and anion vacancies' 0.6 eV; formation energies were 0.5 eV off for Schottky and Frenkel pairs, nearly all in halides, and a like calculation of neutral oxygen vacancies was 0.8 eV off."}, "notes": ["Charges from +4 to −2 were calculated, in a supercell of 72 atoms whose images lie 9.5 Å apart. There, at one mean-value k-point, away from Γ, VASP relaxed 31 defect structures with PBEsol, and then, with r²SCAN, the best at each charge that the defect held. A relaxation stops, often at its first step in the second functional, once it is predicted to gain under 4 meV more in the first or 8 meV in the second, and that gain is counted. One that runs out of steps may have up to 50 meV left. The size correction (after Kumagai and Oba) uses a static permittivity of 9.6 to 10.6 by axis.", "An electron that might trap itself beside it wasn't sought. Only the nearest neighbours are listed, so longer bonds may be left out.", "The remaining notes are on the crystal's structure and ground state.", "The gap in r²SCAN is typically 20 to 30% too narrow, by our tests."], "caution": "Some of these results are doubtful; see the notes after them.", "values": {"stable_charges": null, "transition_levels": null, "formation_energy_with_fermi_level_at_valence_band_top_eV": null, "formation_energy_with_fermi_level_in_mid_gap_eV": null}, "structure": {"cell": {"a": 3.183, "c": 5.183}, "sites": [["Ga", "2b", "1/3", "2/3", 0], ["N", "2b", "1/3", "2/3", 0.3768]], "relaxed_in": "r²SCAN", "starting_structure": "a calculated one from the Materials Project"}, "ground_state": {"method": "r²SCAN", "program": "our DFT code", "energy_above_hull_meV_per_atom": 0, "magnetic_order": "none"}, "notes_on_the_results": {"notes": ["The band edges are HSE06's, by our DFT code, 3.2 eV apart. Aligned by the mean electrostatic potential, HSE06's valence-band top lies 0.56 eV below r²SCAN's, and its conduction-band bottom 0.30 eV above r²SCAN's, whose gap is 2.34 eV with the supercell's settings. Unless it is said below, a deep level stays put while those edges move, so its depth changes by that edge's shift.", "The defect's levels aren't settled, since the search for a trapped hole found only one that has at most a quarter of its orbital on any one atom, and whose depth this method can't give. Such a carrier can still be a small polaron that one atom shares with its neighbours. By r²SCAN or r²SCAN+rVV10, with the self-interaction taken out, most that we examined had over two thirds of their orbital on seven atoms.", "What follows is what came out all the same, and none of it is settled. As the Fermi level rises through the gap, the defect's charge goes from +2 to 0. (+2/0) lies 0.06 eV above the valence-band top and 3.14 eV below the conduction-band bottom. It takes more than one electron at once (negative U), and there the charge +1 lies at most 0.06 eV higher (as 0 with a free hole).", "At a charge of 0, it has 4 Ga at 2.17 to 2.20 Å, where N had 4 Ga at 1.95 Å. At a charge of +2, it has 1 N at 1.86 Å and 1 Ga at 2.21 Å, where N had 4 Ga at 1.95 Å, and lies 0.5 Å off the site, and one N atom has moved 0.8 Å towards the defect's site.", "Formation energy, not settled: 2.44 eV with the Fermi level in mid-gap (2.33 eV at the valence-band top and 2.44 eV at the conduction-band bottom), under the conditions of growth that favour the defect most, with chemical potentials, counted from the elements at 0 K, of −0.77 eV for P and −1.03 eV for N, in equilibrium with solid GaP from the Materials Project.", "That near the valence-band top, and at so high a charge, (+2/0) may not lie in the gap at all, given the error of the correction for the cell's size. (+2/0) lies inside r²SCAN's own valence band, and is in the gap only if it really stays put while that edge moves to HSE06's.", "These further numbers aren't settled. A state at a charge of +1 isn't counted, since a carrier might trap itself more deeply. If it is counted, then by r²SCAN's own states, at +4, +3, +2, +1 and 0, (+1/0) lies 0.58 eV above the valence-band top. At a charge of +1 the search for a trapped hole found one that is bound by 0.52 eV, but only 24% of it lies on its leading atom. The distortion that traps the hole costs 0.39 eV, so that its light would peak at 2.29 eV."]}, "run_times": {"this_property": ["Our DFT code, r²SCAN single point (4 atoms, 245 k-points): 5 s on 4 vCPUs (AMD EPYC).", "Our DFT code, HSE06 single point (4 atoms, 245 k-points): 9 s on 16 vCPUs (AMD EPYC).", "Our DFT code, r²SCAN single point with band energies (4 atoms, 486 k-points, bands at 4 k-points): 3 s on 4 vCPUs (AMD EPYC).", "Our DFT code, r²SCAN DFPT Γ-point phonons, permittivity and Born charges with their ground state (4 atoms, 486 k-points, 486-point k-mesh for the density and further k-points of its own for the field's response): 17 s on 4 vCPUs (AMD EPYC).", "pydefect, finite-size charge corrections, 38 runs: 2 to 4 s each on 4 vCPUs, summing to 83 s.", "Its runs, timed or not, include those on the perfect crystal, and any on an element, but not those behind its hull of competing phases."]}}